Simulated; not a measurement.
{"formula": "ZnFeSi2O6", "space_group": "C2/c", "property": "infrared spectrum", "method": {"name": "r²SCAN+U (U = 2.5 eV on Fe), from the harmonic vibrations at Γ and the Born charges, with those charges from Berry phases, and with the electronic permittivity in HSE06", "program": "dft", "known_error": "In our tests of r²SCAN on 200 measured infrared and Raman lines of 41 crystals, half of the frequencies were within 1.6% and nine in ten within 7%, soft ones worst, but no intensity was compared with a measurement; none of those tests was on a magnet."}, "notes": ["In our tests HSE06's electronic permittivity was 5% below the measured one in MnO, and 7 to 25% below PBEsol+U's in four oxides.", "By symmetry, the optical modes are 14Ag + 16Bg, seen in Raman spectra alone; and 13Au + 14Bu, seen in infrared spectra alone.", "Only a few kinds of bond are examined in naming a mode's motion, so it may also stretch others.", "The lines are at their harmonic, transverse frequencies. Stability away from Γ wasn't calculated. Intensities are areas, averaged over directions and for a mole of the formula as it's written. A relative one has the largest as 100, and is null where symmetry forbids the line. Brackets give the direction of the field that is absorbed. Only the main shares of the kinetic energy are given.", "The remaining notes are on the crystal's structure and ground state.", "In our tests on oxides, the gap in r²SCAN with a U missed measured ones by 0.5 eV on average, and was about as often too wide as too narrow.", "r²SCAN+U can choose the wrong magnetic order, or give one to a crystal that really has none."], "caution": "Some of these results are doubtful; see the notes after them.", "values": {"infrared_active_lines": 27, "strongest_line_cm-1": 884, "its_intensity_km_per_mol": 1473, "total_intensity_km_per_mol": 6996, "highest_polar_longitudinal_frequency_cm-1": 1132, "lines": [{"frequency_cm-1": 108, "symmetry": "Bg", "relative_intensity": null, "raman_active": true, "kinetic_energy": "Zn 63%, O 15%"}, {"frequency_cm-1": 112, "symmetry": "Bu (⊥ b)", "relative_intensity": 0, "raman_active": false, "kinetic_energy": "O 72%"}, {"frequency_cm-1": 113, "symmetry": "Ag", "relative_intensity": null, "raman_active": true, "kinetic_energy": "Zn 79%"}, {"frequency_cm-1": 130, "symmetry": "Ag", "relative_intensity": null, "raman_active": true, "kinetic_energy": "O 71%, Si 25%"}, {"frequency_cm-1": 133, "symmetry": "Bg", "relative_intensity": null, "raman_active": true, "kinetic_energy": "Fe 47%, O 23%, Zn 22%"}, {"frequency_cm-1": 134, "symmetry": "Bg", "relative_intensity": null, "raman_active": true, "kinetic_energy": "Zn 44%, O 37%"}, {"frequency_cm-1": 137, "symmetry": "Bu (⊥ b)", "relative_intensity": 0, "raman_active": false, "kinetic_energy": "Zn 55%, Fe 36%"}, {"frequency_cm-1": 155, "symmetry": "Au (∥ b)", "relative_intensity": 7, "raman_active": false, "kinetic_energy": "O 53%, Zn 20%"}, {"frequency_cm-1": 155, "symmetry": "Bg", "relative_intensity": null, "raman_active": true, "kinetic_energy": "O 51%, Fe 35%"}, {"frequency_cm-1": 162, "symmetry": "Au (∥ b)", "relative_intensity": 0, "raman_active": false, "kinetic_energy": "Zn 50%, Fe 39%"}, {"frequency_cm-1": 164, "symmetry": "Ag", "relative_intensity": null, "raman_active": true, "kinetic_energy": "Fe 75%"}, {"frequency_cm-1": 206, "symmetry": "Bu (⊥ b)", "relative_intensity": 12, "raman_active": false, "kinetic_energy": "Fe 43%, O 33%"}, {"frequency_cm-1": 223, "symmetry": "Bg", "relative_intensity": null, "raman_active": true, "kinetic_energy": "O 39%, Fe 34%"}, {"frequency_cm-1": 226, "symmetry": "Bu (⊥ b)", "relative_intensity": 6, "raman_active": false, "kinetic_energy": "O 55%, Zn 21%, Fe 21%"}, {"frequency_cm-1": 229, "symmetry": "Au (∥ b)", "relative_intensity": 12, "raman_active": false, "kinetic_energy": "O 66%, Fe 25%"}, {"frequency_cm-1": 230, "symmetry": "Ag", "relative_intensity": null, "raman_active": true, "kinetic_energy": "O 61%, Si 18%, Fe 15%"}, {"frequency_cm-1": 253, "symmetry": "Bg", "relative_intensity": null, "raman_active": true, "kinetic_energy": "O 56%, Zn 28%"}, {"frequency_cm-1": 255, "symmetry": "Ag", "relative_intensity": null, "raman_active": true, "kinetic_energy": "O 64%, Si 25%"}, {"frequency_cm-1": 275, "symmetry": "Bu (⊥ b)", "relative_intensity": 2, "raman_active": false, "kinetic_energy": "O 57%, Fe 26%"}, {"frequency_cm-1": 288, "symmetry": "Bu (⊥ b)", "relative_intensity": 8, "raman_active": false, "kinetic_energy": "O 79%, Si 16%"}, {"frequency_cm-1": 297, "symmetry": "Ag", "relative_intensity": null, "raman_active": true, "kinetic_energy": "O 92%"}, {"frequency_cm-1": 307, "symmetry": "Bg", "relative_intensity": null, "raman_active": true, "kinetic_energy": "O 67%, Fe 31%"}, {"frequency_cm-1": 311, "symmetry": "Au (∥ b)", "relative_intensity": 0, "raman_active": false, "kinetic_energy": "O 91%"}, {"frequency_cm-1": 345, "symmetry": "Ag", "relative_intensity": null, "raman_active": true, "kinetic_energy": "O 81%, Si 19%"}, {"frequency_cm-1": 348, "symmetry": "Bu (⊥ b)", "relative_intensity": 2, "raman_active": false, "kinetic_energy": "O 54%, Zn 23%, Si 21%"}, {"frequency_cm-1": 349, "symmetry": "Au (∥ b)", "relative_intensity": 4, "raman_active": false, "kinetic_energy": "O 94%"}, {"frequency_cm-1": 356, "symmetry": "Bg", "relative_intensity": null, "raman_active": true, "kinetic_energy": "O 88%"}, {"frequency_cm-1": 401, "symmetry": "Ag", "relative_intensity": null, "raman_active": true, "kinetic_energy": "O 87%"}, {"frequency_cm-1": 418, "symmetry": "Au (∥ b)", "relative_intensity": 3, "raman_active": false, "kinetic_energy": "Si 51%, O 47%"}, {"frequency_cm-1": 429, "symmetry": "Bg", "relative_intensity": null, "raman_active": true, "kinetic_energy": "O 55%, Si 34%"}, {"frequency_cm-1": 433, "symmetry": "Bu (⊥ b)", "relative_intensity": 7, "raman_active": false, "kinetic_energy": "O 76%"}, {"frequency_cm-1": 454, "symmetry": "Bg", "relative_intensity": null, "raman_active": true, "kinetic_energy": "O 76%"}, {"frequency_cm-1": 474, "symmetry": "Au (∥ b)", "relative_intensity": 17, "raman_active": false, "kinetic_energy": "O 73%, Si 27%"}, {"frequency_cm-1": 478, "symmetry": "Bu (⊥ b)", "relative_intensity": 51, "raman_active": false, "kinetic_energy": "O 75%, Si 22%"}, {"frequency_cm-1": 483, "symmetry": "Au (∥ b)", "relative_intensity": 0, "raman_active": false, "kinetic_energy": "O 96%"}, {"frequency_cm-1": 517, "symmetry": "Ag", "relative_intensity": null, "raman_active": true, "kinetic_energy": "O 69%, Si 28%"}, {"frequency_cm-1": 528, "symmetry": "Bg", "relative_intensity": null, "raman_active": true, "kinetic_energy": "O 87%"}, {"frequency_cm-1": 533, "symmetry": "Ag", "relative_intensity": null, "raman_active": true, "kinetic_energy": "O 83%, Si 17%"}, {"frequency_cm-1": 534, "symmetry": "Au (∥ b)", "relative_intensity": 5, "raman_active": false, "kinetic_energy": "O 93%"}, {"frequency_cm-1": 554, "symmetry": "Bg", "relative_intensity": null, "raman_active": true, "kinetic_energy": "O 60%, Si 25%"}, {"frequency_cm-1": 558, "symmetry": "Bu (⊥ b)", "relative_intensity": 18, "raman_active": false, "kinetic_energy": "O 66%, Si 20%"}, {"frequency_cm-1": 624, "symmetry": "Bu (⊥ b)", "relative_intensity": 16, "raman_active": false, "kinetic_energy": "O 50%, Si 46%"}, {"frequency_cm-1": 655, "symmetry": "Ag", "relative_intensity": null, "raman_active": true, "kinetic_energy": "O 67%, Si 33%"}, {"frequency_cm-1": 772, "symmetry": "Au (∥ b)", "relative_intensity": 3, "raman_active": false, "kinetic_energy": "Si 85%, O 15%", "motion": "stretches Si–O"}, {"frequency_cm-1": 779, "symmetry": "Bg", "relative_intensity": null, "raman_active": true, "kinetic_energy": "Si 83%, O 17%", "motion": "stretches Si–O"}, {"frequency_cm-1": 839, "symmetry": "Au (∥ b)", "relative_intensity": 23, "raman_active": false, "kinetic_energy": "O 79%, Si 21%", "motion": "stretches Si–O"}, {"frequency_cm-1": 850, "symmetry": "Bg", "relative_intensity": null, "raman_active": true, "kinetic_energy": "O 80%, Si 20%", "motion": "stretches Si–O"}, {"frequency_cm-1": 884, "symmetry": "Bu (⊥ b)", "relative_intensity": 100, "raman_active": false, "kinetic_energy": "O 65%, Si 34%", "motion": "stretches Si–O"}, {"frequency_cm-1": 929, "symmetry": "Ag", "relative_intensity": null, "raman_active": true, "kinetic_energy": "O 57%, Si 43%", "motion": "stretches Si–O"}, {"frequency_cm-1": 970, "symmetry": "Bg", "relative_intensity": null, "raman_active": true, "kinetic_energy": "O 64%, Si 36%", "motion": "stretches Si–O"}, {"frequency_cm-1": 986, "symmetry": "Bu (⊥ b)", "relative_intensity": 19, "raman_active": false, "kinetic_energy": "O 65%, Si 35%", "motion": "stretches Si–O"}, {"frequency_cm-1": 986, "symmetry": "Ag", "relative_intensity": null, "raman_active": true, "kinetic_energy": "O 69%, Si 31%", "motion": "stretches Si–O"}, {"frequency_cm-1": 1001, "symmetry": "Au (∥ b)", "relative_intensity": 27, "raman_active": false, "kinetic_energy": "O 65%, Si 35%", "motion": "stretches Si–O"}, {"frequency_cm-1": 1008, "symmetry": "Bu (⊥ b)", "relative_intensity": 90, "raman_active": false, "kinetic_energy": "O 75%, Si 25%", "motion": "stretches Si–O"}, {"frequency_cm-1": 1013, "symmetry": "Ag", "relative_intensity": null, "raman_active": true, "kinetic_energy": "O 76%, Si 24%", "motion": "stretches Si–O"}, {"frequency_cm-1": 1060, "symmetry": "Au (∥ b)", "relative_intensity": 41, "raman_active": false, "kinetic_energy": "O 86%", "motion": "stretches Si–O"}, {"frequency_cm-1": 1066, "symmetry": "Bg", "relative_intensity": null, "raman_active": true, "kinetic_energy": "O 86%", "motion": "stretches Si–O"}]}, "structure": {"cell": {"a": 9.813, "b": 9.372, "c": 5.294, "beta": 111.43}, "sites": [["Zn", "4e", 0, 0.236, 0.25], ["Fe", "4e", 0, 0.8976, 0.25], ["Si", "8f", 0.196, 0.416, 0.7282], ["O", "8f", 0.1196, 0.2644, 0.6213], ["O", "8f", 0.1249, 0.0876, 0.1497], ["O", "8f", 0.1453, 0.4734, 0.9716]], "relaxed_in": "r²SCAN+U (U = 2.5 eV on Fe)", "starting_structure": "a calculated one from the Materials Project"}, "ground_state": {"method": "r²SCAN+U", "program": "dft", "energy_above_hull_meV_per_atom": 13, "magnetic_order": "antiferromagnetic"}, "notes_on_the_results": {"notes": ["The second strongest line, at 1008 cm⁻¹, is 90% as strong as the strongest, so a small error could make them change places.", "The Born charges, as means over directions and each element's atoms, are 2.07 for Zn, 2.27 for Fe, 3.37 for Si and −1.85 for O. A line's dipole needn't follow from the mean Born charges, since their principal values run from −2.91 to −1.15 for O."]}, "run_times": {"this_property": ["r²SCAN+U finite-difference Γ-point phonons with their ground state (40 atoms, 45 k-points, spin-polarised): 31 min on 16 vCPUs (AMD EPYC).", "r²SCAN+U single point with Berry-phase polarisation, 31 runs (40 atoms, 72 k-points, spin-polarised): 25 s to 2.2 min each on 16 vCPUs (AMD EPYC), summing to 54 min.", "HSE06 single point (40 atoms, 12 k-points, spin-polarised): 13 min on 16 vCPUs (AMD EPYC).", "HSE06 DFPT permittivity and Born charges with their ground state (40 atoms, 12 k-points, further k-points of its own for the field's response, spin-polarised): 7.3 min on 32 vCPUs (AMD EPYC).", "Together these used 30 vCPU-hours."]}}